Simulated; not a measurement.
{"formula": "Ba2Ga3Ge5", "space_group": "P-4m2", "property": "relaxed structure and formation energy", "method": {"name": "r²SCAN", "program": "dft", "known_error": "On alloys and other crystals with few anions or none in our tests, it missed measured formation enthalpies by 0.05 eV per atom and volumes by 1.5% on average. Its competing phases and elements may have used any of our builds. Put on one zero, their energies agreed within 0.13 meV per atom in nine of ten, but about one magnetic run in fifty ended in another state."}, "notes": ["A learned potential took the relaxation's first steps, and DFT finished it. No distortion of lower symmetry was looked for, except any that an order of spins or orbitals brings, so the crystal may be unstable against one.", "The hull is built from a list of measured and predicted phases of these elements, in the same method. Most of those were relaxed by a learned potential and then loosely by DFT, which in a few left the potential's cell as it was.", "The states at the Fermi level are averaged over about 0.1 eV.", "A label such as Ga1 counts that element's sites, in the structure's order.", "The formation energy is relative to bcc Ba, α-Ga and diamond Ge.", "Our list of phases has no other structure of this formula, so none was compared."], "values": {"formation_energy_eV_per_atom": -0.348, "energy_above_hull_meV_per_atom": 114, "cohesive_energy_eV_per_atom": 3.55, "band_gap_eV": 0.0, "states_at_fermi_level_per_eV_per_atom": 0.28, "unenhanced_sommerfeld_coefficient_mJ_per_K2_per_mol_of_atoms": 0.66, "density_g_per_cm3": 6.07, "volume_Å3_per_atom": 23.19, "magnetic_order": "none", "dimensions_of_bonding": 3, "is_polar": false, "nearest_neighbours_Å": {"Ga–Ge": 2.62, "Ge–Ge": 2.66, "Ga–Ga": 2.71, "Ba–Ga": 3.44}, "neighbours": {"Ba": "7 Ga (2 at 3.44 and 5 at 3.65 Å) and 11 Ge at 3.44 to 3.70 Å", "Ga1": "4 Ga at 2.71 Å, 4 Ge at 3.43 Å and 4 Ba at 3.44 Å", "Ga2": "3 Ge (1 at 2.62 and 2 at 2.71 Å), 2 Ga at 2.71 Å and 5 Ba at 3.65 Å", "Ge1": "4 Ga at 2.71 Å and 4 Ba at 3.44 Å [4 more Ga at 3.43 Å]", "Ge2 and Ge3": "4 Ge at 2.66 Å and 4 Ba at 3.47 Å [4 more Ge at 3.43 Å]", "Ge4": "1 Ga at 2.62 Å, 4 Ge at 2.66 Å and 5 Ba (1 at 3.59 and 4 at 3.70 Å)"}, "lowest_mixture_of_other_formulas": [{"formula": "BaGa2Ge2", "space_group": "Pnma", "share_of_atoms": 0.75, "formation_energy_eV_per_atom": -0.49, "structure_is_by_analogy": true}, {"formula": "BaGe2", "space_group": "Pnma", "share_of_atoms": 0.15, "formation_energy_eV_per_atom": -0.631, "structure_is_from": "the Materials Project"}, {"formula": "Ge", "share_of_atoms": 0.1}], "energy_above_that_mixture_meV_per_atom": 114}, "structure": {"cell": {"a": 4.848, "c": 9.867}, "sites": [["Ba", "2g", 0, 0.5, 0.2479], ["Ga", "1a", 0, 0, 0], ["Ga", "2g", 0, 0.5, 0.8778], ["Ge", "1b", 0.5, 0.5, 0], ["Ge", "1c", 0.5, 0.5, 0.5], ["Ge", "1d", 0, 0, 0.5], ["Ge", "2g", 0, 0.5, 0.6122]], "relaxed_in": "r²SCAN", "before_relaxation": {"source": "a calculated one from the Alexandria database", "space_group": "P-4m2", "cell": {"a": 4.902, "c": 10.011}, "sites": [["Ba", "2g", 0, 0.5, 0.2487], ["Ga", "1a", 0, 0, 0], ["Ga", "2g", 0, 0.5, 0.8783], ["Ge", "1b", 0.5, 0.5, 0], ["Ge", "1c", 0.5, 0.5, 0.5], ["Ge", "1d", 0, 0, 0.5], ["Ge", "2g", 0, 0.5, 0.6133]]}}, "notes_on_the_results": {"notes": ["No moments survive from a start with parallel spins."]}, "run_times": {"relaxation_and_ground_state": ["The learned potential PET-MAD, first guess at the structure, which DFT may not use (10 atoms): 12 s on 4 vCPUs (AMD EPYC).", "r²SCAN single point, 4 runs (10 atoms): from 10 s (150 k-points, light settings) to 24 s (384 k-points) on 4 vCPUs, summing to 70 s.", "r²SCAN relaxation, 2 runs (10 atoms): 8 s (192 k-points, 6 steps) and 14 s (384 k-points, 5 steps) on 16 vCPUs (AMD EPYC).", "r²SCAN single point with band energies (10 atoms, 192 k-points, bands at 121 k-points): 11 s on 16 vCPUs (AMD EPYC).", "Together these used 14 vCPU-minutes."]}}